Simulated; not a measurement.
{"formula": "ThHTeBr", "space_group": "R3m", "property": "refractive index and optical absorption", "method": {"name": "r²SCAN+rVV10 by independent particles, moved to HSE06's gap, without excitons, local fields, phonons or spin–orbit coupling", "program": "dft", "known_error": "In our tests on 54 crystals with direct gaps over 1.2 eV, it missed the refractive index measured below the gap by 3% on average, while Abbe numbers were about a quarter too high, and absorption near the edge was often only half the measured."}, "notes": ["Local fields would lower the index and the absorption most for light polarised perpendicular to its layers. In our tests on four layered semiconductors, that index less the one within the layers was 0.2 to 0.6 too high, so a large birefringence may be half the real one, and a small one many times too small or of the wrong sign. If p, d or f levels of Te form a band edge, spin–orbit coupling mixes them, which can brighten a weak or forbidden transition, though not one that parity forbids.", "The onsets share the error of HSE06's gap. In our tests on 150 semiconductors to which it gave 1 to 4 eV, HSE06 missed the measured gap by 0.3 eV on average, and was up to about 1 eV too narrow in ionic ones.", "Coordinates of k are in the reciprocal axes of the conventional cell.", "The remaining notes are on the crystal's structure and ground state.", "The gap in r²SCAN+rVV10 is typically 20 to 30% too narrow, by our tests.", "With spin–orbit coupling a gap in r²SCAN+rVV10 is usually too narrow, so it needn't be nearer the real one than the gap without."], "caution": "Some of these results are doubtful; see the notes after them.", "structure": {"cell": {"a": 4.112, "c": 21.594}, "sites": [["Th", "3a", 0, 0, 0], ["H", "3a", 0, 0, 0.3292], ["Te", "3a", 0, 0, 0.7598], ["Br", "3a", 0, 0, 0.5755]], "relaxed_in": "r²SCAN+rVV10", "starting_structure": "a calculated one from the Alexandria database"}, "values": {"refractive_index_at_long_wavelengths": 2.6, "electronic_permittivity": 6.74, "refractive_index_at_589_nm": 2.86, "refractive_index_at_589_nm_by_polarisation": {"across c": 2.94, "along c": 2.7}, "birefringence_at_long_wavelengths": 0.138, "birefringence_at_589_nm": 0.233, "abbe_number": 6.1, "onset_of_direct_absorption_at_1_per_μm_eV": 2.8, "onset_above_band_gap_eV": 0.22, "onset_of_direct_absorption_at_10_per_μm_eV": 2.82, "direct_absorption_at_589_nm_per_μm": 0, "efficiency_of_an_ideal_solar_cell_0.5_μm_thick_by_direct_absorption_percent": 6.5}, "ground_state": {"method": "r²SCAN+rVV10", "program": "dft", "energy_above_hull_meV_per_atom": 0, "magnetic_order": "none"}, "notes_on_the_results": {"notes": ["Every transition is moved up by 0.38 eV, which makes the least direct gap 2.80 eV, as in HSE06. The band gap in HSE06 is 2.58 eV, and without phonons nothing is absorbed between the two.", "The transition across r²SCAN+rVV10's least direct gap, at a point near k = (0.03, 0.07, 1.47), is weak: its Kane energy 2|p|²/m is 0.85 eV, as a mean over polarisations (1.2 across c and 0.15 along c). The first transition at that point whose mean Kane energy is 1 eV or more lies 2.23 eV higher. But absorption is strong just above that gap, so the transition across the least direct gap doesn't describe the edge.", "Up to 10 eV, the mean ε₂, smoothed by 0.1 eV, has peaks of 10 at 3.6 eV, 9.8 at 6.4 eV and 6.0 at 8.6 eV.", "Sunlight (AM1.5G) offers 5.2 mA/cm² above the band gap of 2.58 eV, of which a film 500 nm thick on a mirror, with no reflection at its front, absorbs 3.1 by direct transitions. With only the radiative loss of a perfect absorber with that gap, a film's efficiency would be 6.5%.", "Spin–orbit coupling, which is left out, narrows the least direct gap by 0.23 eV, and may move the onsets by as much. The Abbe number would be lower, with the edge so near to blue light."]}, "run_times": {"this_property": ["HSE06 single point with band energies (4 atoms, 108 k-points, bands at 6 k-points): 16 s on 16 vCPUs (AMD EPYC).", "r²SCAN+rVV10 single point with independent-particle optics (4 atoms, 196 k-points, 50 bands, k·p interpolation between the k-points): 15 s on 4 vCPUs (AMD EPYC).", "r²SCAN+rVV10 single point with independent-particle optics (4 atoms, 196 k-points, 1 k-point for the optics, 20 empty bands): 9 s on 4 vCPUs (AMD EPYC).", "Together these used 5.9 vCPU-minutes."]}}